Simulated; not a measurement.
{"property": "capture of carriers at a defect's level", "host": "zinc-blende GaP", "formula": "GaP", "space_group": "F-43m", "defect": "Ni on a site of Ga", "symbol": "Ni_Ga", "level": "(-1/-2)", "series": ["Capture at the levels of Ni_Ga in zinc-blende GaP", "Capture at the (-1/-2) level of Ni_Ga in zinc-blende GaP, alone and with a neighbouring defect", "Capture at the (-1/-2) level of defects on a site of Ga in zinc-blende GaP", "Capture at the (-1/-2) level of Ni on a cation's site, in several hosts"], "method": "Every value is calculated by DFT, and not measured, in our plane-wave PAW DFT code. Each is under its method's name: the screened hybrid HSE06; DD-r²SCAN, which is r²SCAN with a share of 1/ε∞ = 0.107 of unscreened exact exchange; the middle-range hybrid HISS; or plain r²SCAN, whose gap is too narrow. The cell has 216 sites, on r²SCAN's lattice, with one mean-value k-point and smooth cutoffs centred on 360 eV (HSE06 and HISS) and 480 eV (DD-r²SCAN and r²SCAN). Each charge's start came from a search of many sites, shapes and spins in r²SCAN and HSE06. HSE06 relaxed those starts. To find two states that a downhill path joins, one charge's structure is then given the other charge and relaxed. Each method relaxed both states at those spins, and followed each along the line through the minima, with closed shells kept unpolarised. Lower electronic states were searched for at both minima's structures, and not at the other points. The points take a looser SCF tolerance than the default, which moved a test's energy by under 0.2 meV. Where the carrier leaves its orbital on the defect, the difference of the two curves is extended as a straight line. Levels have Kumagai and Oba's correction (Phys. Rev. B 89, 195205), and count from that method's own band edges. The ions beyond the cell are added, as a second vibration that a point charge displaces, to the relaxation energies, Huang–Rhys factors, light, barriers and cross-sections. Cross-sections follow Alkauskas, Yan and Van de Walle (Phys. Rev. B 90, 075202), on each method's anharmonic curves. All take HSE06's electron–phonon coupling with the bands within 26 meV of the edge, uncorrected for the cell's charge, and a point charge's Sommerfeld factor at HSE06's harmonic mean mass. That analysis is by our own code. There is no spin–orbit coupling, dispersion term, vibrational entropy or narrowing of the gap by vibrations.", "lab_check": {"result": "This kind missed most of the marks that were set before it was compared with measurements. Only its levels passed. The figures are HSE06's, mostly for Si, Ge and GaN, and no gate oxide or silicon nitride was checked.", "levels": "Passed in HSE06 and DD-r²SCAN, and missed in the other two. 55 of 57 were found, and missed by 0.13 eV on average (10% of the gap), and by up to 0.67. DD-r²SCAN's missed by 0.13, HISS's by 0.18 and r²SCAN's by 0.28. Differences within a host missed by 0.14 eV, which is 90% of their mean size, though those over 0.2 eV had the right sign in 93% of pairs. The only three in oxides (Ga₂O₃ and ZnO) were all about 0.4 eV too shallow (34 to 71% of their depth). HSE06's gaps of GaN and AlN are 8% too narrow, and the other hybrids' 5 to 16% too wide. Oxides' gaps may be further off.", "relaxation_energies": "Missed. 20 were too large by 0.17 eV on average (53% of the measured mean), as an offset and not a factor, and the other hybrids' were larger still. In GaN about 0.07 eV of that comes from how the measured ones are defined. Changes within a host were good to 28%, and those over 0.1 eV had the right sign in 96% of pairs. Ten phonon energies were 37% too low, largely as they leave out the ions beyond the cell.", "light": "Missed. All 16 energies were too low, by 0.45 eV on average (17%; DD-r²SCAN's missed by 12% and HISS's by 11%) and by up to 1.3 in ZnO, though changes over 0.2 eV within a host all had the right sign. Ten widths in GaN were within 11% on average, but their order was unreliable.", "cross_sections": "Missed badly. 30 of 44 got a value. The 16 that release under three times their relaxation energy were off by a median factor of 10, and by up to 10⁵. The other 14 were off by a median factor of about 6,000, and by up to 10¹⁰ or more, nearly all too low, as were all 7 at attractive centres.", "barriers": "Missed. The cross-sections' own had a value for only 11, which missed by 0.02 eV on average, or as much as their size. Of the 16 classical barriers on the curves, 8 were under 0.1 eV, and the rest were 0.12 to 2.3 eV. So a high barrier or a small cross-section here doesn't show that the real capture is slow."}, "known_error": "A random sample, of 69 levels of 25 defects, was repeated in HSE06 in a cell about twice as large, at one k-point. In gaps over 2 eV the levels moved by 0.3% of the gap on average, the relaxation energies by 1.5% of their mean and the barriers by 5% of theirs. In narrower gaps those were 1.3%, 7% and 27%, the last mostly in a few cases. Cross-sections typically moved under twofold, but at worst by over 10⁵ (in Ge). By the later, fuller set of those repeats, about one in nine distances between the minima, and one in seven Huang–Rhys factors, moved by 10% or more. Searching 26 crossings in all coordinates changed their barriers by about 20% of their mean, and lowered 5 by over 0.1 eV. In a small cell, VASP's HSE06 repeated 172 sums of the two relaxation energies to 0.3% of their mean in the wider gaps, and to 0.5% in the narrower. In one more it ended in another electronic state, and was 55% higher. A barrier that rests on an extended curve is rough. Searching 47 defects again, with three times the random moves, found a state that was over 0.1 eV lower at 5 of their 154 stable charges (3%), all in oxides.", "definitions": "Q is the mass-weighted distance along the straight line from the higher charge's minimum (x = 0) to the lower's (x = 1). A charge's relaxation energy is its energy at the other's structure above its own minimum. Its phonon energy is from the cell's curvature along Q about that minimum, and its Huang–Rhys factor counts the phonons in its relaxation. A barrier on the curves is the least classical energy at which the two states meet, with the carrier at its band's edge. Tunnelling or a crossing off the line can make a real activation energy far lower, and a repulsive centre's field adds to it. Marcus's is (released − λ)²/4λ, for the mean relaxation energy λ, where the two are within twofold. A capture is inverted if it releases more than the final charge's relaxation energy. Light's energies are vertical ones, between the level and that band's edge. They're given where they lie in the gap and both charges keep the carrier on the defect, and don't show that it glows. A width is at half height, for a Gaussian. It takes one vibration along the line for all those in the cell, and so is narrower than they would give wherever soft and stiff ones both take part. A cross-section is for direct capture by many phonons alone, into one final structure, and is the coefficient over √(3kT/m), with the density-of-states mass. It leaves out capture through excited or hydrogen-like states, other vibrations, Auger capture and light, so a real one can be far larger. The carrier is taken to be in its band, though many oxides trap holes by themselves. A host's atom between the sites, with an empty site beside it, has sometimes just swung aside by about 1 Å, with its bonds whole. A small v is a vacancy.", "notes_with_values_in_HSE06_unless_they_name_another_method": ["Some of these results are doubtful; see the notes after them."], "band_gap_eV": {"HSE06": 2.26, "DD-r²SCAN": 2.35, "HISS": 2.54, "r²SCAN": 1.85}, "level_above_valence_band_eV": {"HSE06": 1.63, "DD-r²SCAN": 1.71, "HISS": 1.86, "r²SCAN": 1.32}, "distance_between_the_minima_u½Å": {"HSE06": 1.91, "DD-r²SCAN": 1.9, "HISS": 1.73, "r²SCAN": 1.88}, "longest_move_of_an_atom_Å": {"HSE06": 0.12, "DD-r²SCAN": 0.13, "HISS": 0.12, "r²SCAN": 0.11}, "part_of_each_relaxation_energy_from_ions_beyond_the_cell_eV": 0.02, "states": [{"charge": -1, "net_spin_μB": 2, "structure_in_HSE06": "One Ni lies on a 4-fold site of Ga, with 4 P at 2.31 Å.", "relaxation_energy_eV": {"HSE06": 0.17, "DD-r²SCAN": 0.18, "HISS": 0.17, "r²SCAN": 0.16}, "phonon_energy_meV": {"HSE06": 19, "DD-r²SCAN": 19, "HISS": 20, "r²SCAN": 18}, "Huang_Rhys_factor": {"HSE06": 8.5, "DD-r²SCAN": 8.7, "HISS": 7.8, "r²SCAN": 8.1}}, {"charge": -2, "net_spin_μB": 1, "structure_in_HSE06": "One Ni lies on a 4-fold site of Ga, with 4 P at 2.26 to 2.30 Å.", "relaxation_energy_eV": {"HSE06": 0.16, "DD-r²SCAN": 0.17, "HISS": 0.16, "r²SCAN": 0.15}, "phonon_energy_meV": {"HSE06": 18, "DD-r²SCAN": 18, "HISS": 20, "r²SCAN": 18}, "Huang_Rhys_factor": {"HSE06": 8.1, "DD-r²SCAN": 8.3, "HISS": 7.3, "r²SCAN": 7.8}}], "electron_capture": {"reaction": "Ni_Ga(-1) + e⁻ → Ni_Ga(-2)", "centre": "repulsive", "energy_released_eV": {"HSE06": 0.62, "DD-r²SCAN": 0.64, "HISS": 0.68, "r²SCAN": 0.52}, "barrier_rests_on_an_extended_curve_in": "r²SCAN", "Marcus's_barrier_eV": {"HSE06": 0.32, "DD-r²SCAN": 0.32, "HISS": 0.41, "r²SCAN": 0.21}, "emitted_light_eV": {"HSE06": 0.46, "DD-r²SCAN": 0.48, "HISS": 0.53, "r²SCAN": 0.37}, "its_width_at_0_K_eV": {"HSE06": 0.14, "DD-r²SCAN": 0.14, "HISS": 0.14, "r²SCAN": 0.14}, "absorbed_light_that_frees_the_carrier_eV": {"HSE06": 0.8, "DD-r²SCAN": 0.82, "HISS": 0.86, "r²SCAN": 0.68}, "doubts_on_the_cross_section": "In HSE06 the capture releases over three times its relaxation energy, where one vibration gives far too little, and other routes usually take over. The coupling is that of one of several orbitals of nearly the same energy, so the carrier's own may differ.", "direct_multiphonon_cross_section_at_300_K_cm²": {"HSE06": 1.4e-21, "DD-r²SCAN": 1.4e-21, "HISS": 9.2e-23, "r²SCAN": 6.1e-20}, "its_range_among_the_hybrids_in_decades": 1.2, "in_HSE06": {"coupling_eV_per_u½Å": 0.0059, "coupling_taken_at": "Ni_Ga(-2)", "Sommerfeld_factor_at_300_K": 0.027, "coefficient_at_300_K_cm³_per_s": 2.7e-14, "cross_section_cm²": {"150 K": 2.3e-23, "450 K": 2.1e-20}, "its_activation_energy_near_300_K_eV": 0.17}}, "hole_capture": {"reaction": "Ni_Ga(-2) + h⁺ → Ni_Ga(-1)", "centre": "attractive", "energy_released_eV": {"HSE06": 1.63, "DD-r²SCAN": 1.71, "HISS": 1.86, "r²SCAN": 1.32}, "barrier_rests_on_an_extended_curve_in": "HSE06, DD-r²SCAN, HISS and r²SCAN", "barrier_on_the_curves_eV": {"HSE06": "over 2.5", "DD-r²SCAN": "over 2.5", "HISS": "over 2.5"}, "Marcus's_barrier_eV": {"HSE06": "over 2.5", "DD-r²SCAN": "over 2.5", "HISS": "over 2.5", "r²SCAN": 2.16}, "emitted_light_eV": {"HSE06": 1.46, "DD-r²SCAN": 1.53, "HISS": 1.68, "r²SCAN": 1.16}, "its_width_at_0_K_eV": {"HSE06": 0.15, "DD-r²SCAN": 0.15, "HISS": 0.16, "r²SCAN": 0.14}, "absorbed_light_that_frees_the_carrier_eV": {"HSE06": 1.79, "DD-r²SCAN": 1.88, "HISS": 2.02, "r²SCAN": 1.48}, "doubts_on_the_cross_section": "In HSE06 the capture releases over three times its relaxation energy, where one vibration gives far too little, and other routes usually take over. The coupling is that of one of several orbitals of nearly the same energy, so the carrier's own may differ. An attractive centre often captures much faster through its hydrogen-like states.", "direct_multiphonon_cross_section_at_300_K_cm²": {"HSE06": "under 1e-24", "DD-r²SCAN": "under 1e-24", "HISS": "under 1e-24", "r²SCAN": "under 1e-24"}, "in_HSE06": {"coupling_eV_per_u½Å": 0.012, "coupling_taken_at": "Ni_Ga(-1)", "Sommerfeld_factor_at_300_K": 14.0}}, "agreement_between_methods": {"the_level_lies": {"in the gap's upper half": "HSE06, DD-r²SCAN, HISS and r²SCAN"}, "the_lower_barrier_on_the_curves_is": {"the electron's": "HSE06, DD-r²SCAN, HISS and r²SCAN"}, "the_electron's_capture_is": {"inverted": "HSE06, DD-r²SCAN, HISS and r²SCAN"}, "the_hole's_capture_is": {"inverted": "HSE06, DD-r²SCAN, HISS and r²SCAN"}, "range_of_λ_among_the_hybrids_as_percent_of_its_mean": 5}, "atoms_in_HSE06": {"orbital_that_takes_the_carrier": "By Löwdin's projections at x = 0.5 and one k-point, which can make like atoms differ, it has 67% on Ni1 (mostly d), 8% on P3 (mostly p) and 8% on P1 (mostly p), and 2% on the half of the atoms that is furthest from the defect.", "bonds_and_near_distances_that_change_most_Å_from_-1_to_-2": ["P4–Ni1 2.312 → 2.255", "P3–Ni1 2.307 → 2.258", "P1–Ni1 2.307 → 2.258", "Ga1–P3 2.349 → 2.316", "Ga2–P1 2.349 → 2.316", "P3–Ga3 2.349 → 2.329"], "columns": "atom | place at x = 0, in Å from the defect's middle | move to x = 1, in Å | moments at x = 0 and 1, in μB | Bader charges likewise", "nearest_atoms": ["Ni1 | 0.00 0.00 0.00 | 0.11 0.00 0.00 | 1.48 0.89 | 0.56 0.29", "P1 | 1.38 1.22 1.38 | -0.02 0.03 0.01 | 0.08 0.01 | -0.89 -0.88", "P2 | -1.22 -1.38 1.38 | 0.01 0.05 -0.05 | 0.08 0.03 | -0.89 -0.87", "P3 | 1.38 -1.38 -1.22 | -0.02 -0.02 -0.03 | 0.08 0.01 | -0.89 -0.88", "P4 | -1.33 1.33 -1.33 | 0.05 -0.08 0.08 | 0.03 0.01 | -0.97 -0.88", "Ga1 | 0.08 -2.75 -2.63 | 0.02 -0.01 -0.02 | 0.01 0.00 | 0.96 0.95", "Ga2 | 0.08 2.63 2.75 | 0.02 0.02 0.01 | 0.01 0.00 | 0.96 0.95", "Ga3 | 2.75 -0.08 -2.63 | -0.01 -0.03 0.00 | 0.01 0.01 | 0.96 0.95"]}, "curves_in_HSE06": {"columns": "x | Q in u½Å | the cell's energy in eV above its own minimum, of Ni_Ga(-1) | of Ni_Ga(-2). Brackets mark a point that the curve leaves out, as one charge's electrons are changing their state there or before it, and a dash one that wasn't obtained.", "points": ["-4.15 | -7.91 | 2.586 | 3.407", "-3.03 | -5.77 | 1.394 | 2.124", "-1.99 | -3.78 | 0.601 | 1.182", "-0.96 | -1.84 | 0.141 | 0.517", "0.00 | 0.00 | 0.000 | 0.136", "0.25 | 0.48 | 0.009 | 0.077", "0.50 | 0.95 | 0.037 | 0.034", "0.75 | 1.43 | 0.084 | 0.009", "1.00 | 1.91 | 0.149 | 0.000", "2.01 | 3.83 | (0.427) | 0.145", "3.05 | 5.81 | – | 0.606", "4.09 | 7.80 | – | 1.401", "5.20 | 9.92 | – | 2.593"]}, "host_crystal": {"primitive_cell_Å": ["2.7260 -2.7260 0.0000", "-2.7260 0.0000 -2.7260", "2.7260 2.7260 0.0000"], "supercell_matrix": [[-3, -6, -3], [-3, 0, 3], [-3, 0, -3]], "nearest_image_Å": 16.4, "means_over_directions_in_r²SCAN": {"optical_permittivity": 9.38, "static_permittivity": 11.4, "mean_longitudinal_optical_phonon_meV": 49}, "masses_of_one_band_and_valley_in_HSE06": {"electron": {"density_of_states": 0.38, "harmonic_mean": 0.3}, "hole": {"density_of_states": 0.66, "harmonic_mean": 0.23}}}, "notes_on_the_results": {"notes_with_values_in_HSE06_unless_they_name_another_method": ["In this host bonds that should be equal can come out slightly unequal. "]}, "run_times": ["HSE06 relaxation and search for lower electronic states in our DFT code, 3 runs (216 atoms): 65 to 82 s each on one H100.", "HSE06 in our DFT code: both charges' relaxations, the points of both curves, and the searches for lower electronic states (216 atoms): 634 s on one H100.", "HSE06 relaxation of the perfect supercell, and band edges in the primitive cell, in our DFT code (216 atoms): 11 s on one H200.", "HSE06 electron–phonon couplings with the band edges in our DFT code (216 atoms): 499 s on one H100.", "DD-r²SCAN in our DFT code: both charges' relaxations, the points of both curves, and the searches for lower electronic states (216 atoms): 918 s on one H100.", "DD-r²SCAN relaxation of the perfect supercell, and band edges in the primitive cell, in our DFT code (216 atoms): 17 s on one H200.", "HISS in our DFT code: both charges' relaxations, the points of both curves, and the searches for lower electronic states (216 atoms): 772 s on one H100.", "HISS relaxation of the perfect supercell, and band edges in the primitive cell, in our DFT code (216 atoms): 25 s on one H200.", "r²SCAN in our DFT code: both charges' relaxations, the points of both curves, and the searches for lower electronic states (216 atoms): 4,603 s on 32 vCPUs (AMD EPYC 9755).", "r²SCAN relaxation of the perfect supercell, and band edges in the primitive cell, in our DFT code (216 atoms): 124 s on 32 vCPUs (Intel Xeon)."]}